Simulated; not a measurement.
{"formula": "TlH2Cl3", "space_group": "C2/c", "property": "relaxed structure and formation energy", "method": {"name": "r²SCAN", "program": "our DFT code", "known_error": "On oxides and halides in our tests, it missed measured formation enthalpies by 0.07 eV per atom and volumes by 1% on average. Its competing phases and elements may have used any of our builds. Put on one zero, their energies agreed within 0.13 meV per atom in nine of ten, but about one magnetic run in fifty ended in another state."}, "notes": ["A learned potential took the relaxation's first steps, and DFT finished it. No distortion of lower symmetry was looked for, except any that an order of spins or orbitals brings, so the crystal may be unstable against one.", "The values with spin–orbit coupling rest on a further run, with no atom moved. All the others leave it out. In our tests on six compounds, our DFT code and VASP differed by 0.01 eV per atom on average in the coupling's effect on the formation energy.", "The hull is built from a list of measured and predicted phases of these elements, in the same method. Most of those were relaxed by a learned potential and then loosely by DFT, which in a few left the potential's cell as it was.", "Without spin–orbit coupling, which lowers free atoms of Tl, Pb, Bi and Po, the cohesive energy is too high.", "The formation energy leaves out zero-point energy, which matters with so much hydrogen.", "A label such as Cl1 counts that element's sites, in the structure's order.", "The formation energy is relative to hcp Tl, H₂ molecules and Cl₂ molecules.", "Without spin–orbit coupling, the gap in r²SCAN of a halide of Tl or Pb is typically about 10% too narrow.", "With spin–orbit coupling a gap in r²SCAN is usually too narrow, so it needn't be nearer the real one than the gap without."], "caution": "Some of these results are doubtful; see the notes after them.", "structure": {"cell": {"a": 11.044, "b": 7.788, "c": 6.975, "beta": 113.88}, "sites": [["Tl", "4e", 0, 0.2225, 0.25], ["H", "8f", 0.1264, 0.3321, 0.733], ["Cl", "4e", 0, 0.8263, 0.25], ["Cl", "8f", 0.2021, 0.5542, 0.183]], "relaxed_in": "r²SCAN", "before_relaxation": {"source": "a calculated one from the Alexandria database", "space_group": "C2/c", "cell": {"a": 10.6, "b": 7.994, "c": 7.544, "beta": 116}, "sites": [["Tl", "4e", 0, 0.1427, 0.25], ["H", "8f", 0.1347, 0.4109, 0.7988], ["Cl", "4e", 0, 0.7462, 0.25], ["Cl", "8f", 0.2275, 0.4593, 0.3141]]}}, "values": {"formation_energy_eV_per_atom": -0.788, "energy_above_hull_meV_per_atom": 5, "cohesive_energy_eV_per_atom": 2.56, "band_gap_eV": 4.88, "gap_is_direct": false, "least_direct_gap_eV": 5.09, "density_g_per_cm3": 3.79, "volume_Å3_per_atom": 22.86, "magnetic_order": "none", "formation_energy_with_spin_orbit_eV_per_atom": -0.756, "band_gap_with_spin_orbit_eV": 4.47, "least_direct_gap_with_spin_orbit_eV": 4.63, "dimensions_of_bonding": 3, "is_polar": false, "nearest_neighbours_Å": {"H–Cl": 1.36, "Tl–Cl": 3.09}, "neighbours": {"Tl": "9 Cl at 3.09 to 3.57 Å", "H": "1 Cl at 1.36 Å, facing 1 Cl at 1.90 Å (Cl–H···Cl 170°)", "Cl1": "2 H at 1.90 Å (bonded to other atoms) and 3 Tl (1 at 3.09 and 2 at 3.51 Å)", "Cl2": "1 H at 1.36 Å and 3 Tl (1 at 3.39, 1 at 3.42 and 1 at 3.57 Å)"}, "lowest_mixture_of_other_formulas": [{"formula": "TlHCl2", "space_group": "I4/mcm", "share_of_atoms": 0.667, "formation_energy_eV_per_atom": -0.897, "structure_is_by_analogy": true}, {"formula": "HCl", "space_group": "Cmc2_1", "share_of_atoms": 0.333, "formation_energy_eV_per_atom": -0.585, "structure_is_from": "the Materials Project"}], "energy_above_that_mixture_meV_per_atom": 5}, "notes_on_the_results": {"notes": ["The crystal's relaxation moved far from the starting structure.", "Through its 9 Cl, Tl shares edges with 6 Tl, and corners with 6 Tl.", "Another structure of this formula, one built by analogy with a form of KH₂Cl₃, in space group P-1, is level with the crystal, and has nearly the same volume.", "No moments survive from a start with parallel spins.", "The band gap is indirect, from a point near k = (0.96, 0, −0.51) to the zone-boundary point k = (0.5, 0.5, −0.5). The least direct gap lies at the zone-boundary point k = (0.5, 0.5, −0.5). Here k is in the reciprocal axes of the conventional cell."]}, "run_times": {"relaxation_and_ground_state": ["The learned potential PET-MAD, first guess at the structure, which DFT may not use (12 atoms): 9 s on 4 vCPUs (AMD EPYC).", "Our DFT code, r²SCAN single point, 2 runs (12 atoms): 4 s (24 k-points) and 14 s (36 k-points, spin-polarised) on 4 vCPUs.", "Our DFT code, r²SCAN relaxation (12 atoms, 36 k-points, 15 steps): 28 s on 4 vCPUs (AMD EPYC).", "Our DFT code, r²SCAN relaxation (12 atoms, 144 k-points, 2 steps): 5 s on 16 vCPUs (AMD EPYC).", "Our DFT code, r²SCAN single point with band energies (12 atoms, 36 k-points, bands at 76 k-points): 5 s on 16 vCPUs (AMD EPYC).", "Our DFT code, r²SCAN single point with band energies, 2 runs (12 atoms, 36 k-points): 5 s (bands at 23 k-points) and 7 s (bands at 30 k-points) on 4 vCPUs (AMD EPYC).", "Our DFT code, r²SCAN+SOC single point with band energies, 2 runs (12 atoms, 24 k-points): 5 s (bands at 12 k-points) and 7 s (with a search for the band edges over many further k-points) on 16 vCPUs (AMD EPYC).", "Together these used 10 vCPU-minutes."]}}